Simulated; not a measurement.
{"formula": "Sr2MgCrN4", "space_group": "Pmmn", "property": "effective masses", "method": {"name": "r²SCAN without spin–orbit coupling or phonons, as the bare bands' conductivity masses, averaged over each edge's carriers at 300 K", "program": "The DFT code and BoltzTraP2 26.3.1", "known_error": "We have no test on the edges of a gap that may lie between d levels, whose masses depend strongly on the functional."}, "notes": ["A carrier's mass is the harmonic mean over directions.", "The distance to the next band is the least at one k-point, among the states within 0.1 eV of the edge.", "Coordinates of k are in the reciprocal axes of the conventional cell.", "The remaining notes are on the crystal's structure and ground state.", "The gap in r²SCAN is typically 20 to 30% too narrow, by our tests."], "structure": {"origin_choice": 2, "cell": {"a": 5.724, "b": 6.939, "c": 6.045}, "sites": [["Sr", "4e", 0.25, 0.0023, 0.2391], ["Mg", "2a", 0.25, 0.25, 0.7896], ["Cr", "2b", 0.25, 0.75, 0.8058], ["N", "4e", 0.25, 0.5346, 0.6554], ["N", "4f", 0.5119, 0.25, 0.0185]], "relaxed_in": "r²SCAN", "starting_structure": "a calculated one from the Alexandria database"}, "values": {"electron_mass_mₑ": 1.2, "electron_masses_by_direction_mₑ": {"along a": 0.89, "along b": 0.92, "along c": 4.5}, "electron_density_of_states_mass_mₑ": 2.1, "effective_density_of_conduction_states_at_300_K_per_cm3": 7.4e+19, "conduction_bottom_at": "near k = (0, 0, 0.28)", "distance_to_the_next_conduction_band_eV": 0.69, "hole_mass_mₑ": 2.1, "hole_masses_by_direction_mₑ": {"along b": 1.3, "along c": 2.3, "along a": 3.7}, "hole_density_of_states_mass_mₑ": 2.1, "effective_density_of_valence_states_at_300_K_per_cm3": 7.6e+19, "valence_top_at": "zone-boundary point k = (0, 0, 0.5)", "distance_to_the_next_valence_band_eV": 0.17}, "ground_state": {"method": "r²SCAN", "program": "dft", "energy_above_hull_meV_per_atom": 49, "magnetic_order": "none"}, "run_times": {"this_property": ["r²SCAN single point with band energies (16 atoms, 36 k-points, bands at 50 k-points): 16 s on 4 vCPUs (AMD EPYC).", "r²SCAN single point with band energies, 4 runs (16 atoms, 36 k-points): from 10 s (bands at 236 k-points) to 16 s (bands at 320 k-points) on 16 vCPUs (AMD EPYC), summing to 53 s.", "BoltzTraP2, band interpolation and Boltzmann transport (16 atoms, 6 bands, 506 irreducible k-points): 4 s on 4 vCPUs (AMD EPYC).", "Together these used 15 vCPU-minutes."]}}